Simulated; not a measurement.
{"formula": "Ca8PdAg2", "space_group": "Cm", "property": "Bader charges", "method": {"name": "r²SCAN, with Bader's analysis of the density", "program": "our DFT code", "known_error": "In our tests on over 100 crystals, our DFT code's and VASP's mean charges of an element differed by 0.01 e in the median, and by about 0.3 e at most, in perchlorates, where our DFT code's match a calculation with all the electrons."}, "notes": ["Sites are numbered by element in the order of the structure's list, and are given only where an element's atoms differ by 0.05 e or more.", "A Bader charge is not an oxidation state: in a salt it's usually smaller, and in an alloy it also counts how the atoms share the space.", "Our own script averages the atoms' charges, and gives any maximum of the density on a bond between two like atoms of a non-metal or metalloid to those atoms.", "Electrons between the atoms, as in an electride, count as an atom's unless the density has a maximum there."], "structure": {"cell": {"a": 8.843, "b": 13.671, "c": 6.6, "beta": 113.28}, "sites": [["Ca", "2a", 0, 0, 0], ["Ca", "2a", 0.3055, 0, 0.6297], ["Ca", "4b", 0.14, 0.3045, 0.7945], ["Ca", "4b", 0.3663, 0.3733, 0.4038], ["Ca", "4b", 0.436, 0.1308, 0.1769], ["Pd", "2a", 0.6469, 0, 0.0229], ["Ag", "4b", 0.1719, 0.1884, 0.3449]], "relaxed_in": "r²SCAN", "starting_structure": "a calculated one from the Alexandria database"}, "values": {"mean_charges_e": {"Ca": 1.06, "Pd": -3.01, "Ag": -2.73}, "charges_of_unlike_sites_e": {"Ca1": 1.17, "Ca2": 1.2, "Ca3": 1.15, "Ca4": 0.84, "Ca5": 1.07}, "mean_basin_volumes_Å3": {"Ca": 22.8, "Pd": 59.3, "Ag": 62.4}}, "ground_state": {"method": "r²SCAN", "program": "our DFT code", "energy_above_hull_meV_per_atom": 77, "magnetic_order": "none"}, "run_times": {"this_property": ["Our DFT code, r²SCAN single point with Bader charges (11 atoms, 240 k-points): 26 s on 16 vCPUs (Intel Xeon)."]}}